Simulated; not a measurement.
{"formula": "CaAu2F8", "space_group": "I422", "property": "Mössbauer parameters", "of": {"nucleus": "197Au"}, "method": {"name": "r²SCAN", "program": "dft", "known_error": "Those of linear gold(I) were 11 to 38% too small, and those of square-planar gold(III) up to 1.9 mm/s off, most of all where the measured one is near zero."}, "notes": ["Spin–orbit coupling is left out, which can move the gradients at and beside Au. In our tests it moved some heavy elements' by next to nothing, and Bi's in Bi₂Se₃ by over half.", "The remaining notes are on the crystal's structure and ground state.", "In our tests on compounds of Rh, Ir, Pd, Pt or Au with oxygen or a halogen, the gap in r²SCAN was typically 30 to 50% narrower than HSE06's, which may itself be too wide."], "caution": "The crystal's structure or ground state is in some doubt; see the notes after the results.", "structure": {"cell": {"a": 5.62, "c": 10.505}, "sites": [["Ca", "2a", 0, 0, 0], ["Au", "4d", 0, 0.5, 0.25], ["F", "16k", 0.1642, 0.3173, 0.8793]], "relaxed_in": "r²SCAN", "starting_structure": "a calculated one, made by putting other elements into a structure from the Materials Project or the Crystallography Open Database and relaxing it with the learned potential PET-OMat"}, "values": {"sites": {"Au": {"isomer_shift_mm_per_s": null, "quadrupole_splitting_mm_per_s": -2.64, "Vzz_1e21_V_per_m2": -24.9, "asymmetry": 0.03, "Vzz_axis": "at right angles to c"}}}, "ground_state": {"method": "r²SCAN", "program": "dft", "energy_above_hull_meV_per_atom": 15, "magnetic_order": "none"}, "notes_on_the_results": {"notes": ["The parameters are for atoms at rest. Velocities are for the γ ray of 77.3 keV. The splitting has the sign of eQVzz, for the ground level's tabulated quadrupole moment Q of +547 mb (Stone, IAEA, INDC(NDS)-0833, 2021).", "At Au the isomer shift comes out as −0.87 mm/s.", "By Löwdin's projections in the DFT code, Au's d orbitals hold 8.82 electrons, and dxy + dx²−y² − (dxz + dyz)/2 − dz² is −0.92, with z along the axis of Vzz. These counts move charge from anions to cations, so they compare only between sites with like neighbours, and to about 0.03 electron. A positive imbalance makes Vzz more positive, but uneven p orbitals, which aren't counted, often outweigh it.", "The isomer shift is against a source in Pt, from the density at the nucleus by a straight line that is fitted to the measured shifts of 12 sites. It misses those by nearly a fifth of their range, so the shift isn't given as a value.", "The remaining notes are on the crystal's structure and ground state.", "The crystal lies 15 meV per atom above another structure of this formula, one built by analogy with a form of CdAu₂F₈, in space group P4/mcc."]}, "run_times": {"this_property": ["r²SCAN single point with electric field gradients (11 atoms, 245 k-points): 18 s on 4 vCPUs (Intel Xeon).", "r²SCAN single point (11 atoms, 245 k-points): 14 s on 4 vCPUs (AMD EPYC).", "Together these used 2.1 vCPU-minutes."]}}